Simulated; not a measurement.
{"formula": "Ba3Ga3Ge2", "space_group": "Cmcm", "property": "Bader charges", "method": {"name": "r²SCAN, with Bader's analysis of the density", "program": "our DFT code", "known_error": "In our tests on over 100 crystals, our DFT code's and VASP's mean charges of an element differed by 0.01 e in the median, and by about 0.3 e at most, in perchlorates, where our DFT code's match a calculation with all the electrons."}, "notes": ["Sites are numbered by element in the order of the structure's list, and are given only where an element's atoms differ by 0.05 e or more.", "A Bader charge is not an oxidation state: in a salt it's usually smaller, and in an alloy it also counts how the atoms share the space.", "Our own script averages the atoms' charges, and gives any maximum of the density on a bond between two like atoms of a non-metal or metalloid to those atoms.", "Electrons between the atoms, as in an electride, count as an atom's unless the density has a maximum there."], "values": {"mean_charges_e": {"Ba": 1.18, "Ga": -0.47, "Ge": -1.07}, "charges_of_unlike_sites_e": {"Ba1": 1.15, "Ba2": 1.2, "Ga1": -0.68, "Ga2": -0.37}, "mean_basin_volumes_Å3": {"Ba": 29.9, "Ga": 28.2, "Ge": 30.8}}, "structure": {"cell": {"a": 4.362, "b": 12.791, "c": 16.921}, "sites": [["Ba", "4c", 0, 0.0234, 0.25], ["Ba", "8f", 0, 0.3338, 0.0943], ["Ga", "4c", 0, 0.7431, 0.25], ["Ga", "8f", 0, 0.067, 0.0507], ["Ge", "8f", 0, 0.3744, 0.6176]], "relaxed_in": "r²SCAN", "starting_structure": "a calculated one from the Alexandria database"}, "ground_state": {"method": "r²SCAN", "program": "our DFT code", "energy_above_hull_meV_per_atom": 53, "magnetic_order": "none"}, "run_times": {"this_property": ["Our DFT code, r²SCAN single point with Bader charges (16 atoms, 192 k-points): 26 s on 16 vCPUs (AMD EPYC)."]}}